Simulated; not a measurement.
{"series": "Short-range repulsion between Xe and another atom", "what_changes": "the other atom's element", "about": "These values are gathered from the members' own records, and the series may have further members that aren't given here. A pair of members is compared in the methods that have both. The methods disagree on it if two put it in opposite orders, each by more than any stated margin, and it's otherwise too close to tell if one is within that margin. Signs are counted likewise. A percentage is null where the mean size is within the margin. Agreement between methods doesn't show that they're right.", "quantities": [{"quantity": "the closest approach at 10 eV, in Å", "methods_and_checks": ["All-electron calculations in PySCF, spin-unrestricted, with scalar relativity (spin-free X2C), Gaussian nuclei, density fitting and no spin–orbit coupling. The basis is Dyall's uncontracted all-electron triple-zeta one, to which we added even-tempered diffuse functions, and d and f functions in its gaps. It has no counterpoise correction. Of the functionals, r²SCAN is the main one, and only ωB97M-V has a term for dispersion. At each distance r²SCAN searched the spins and the numbers of filled σ, π, δ and φ orbitals, in the like double-zeta basis, with real orbitals and the symmetry C2v. It moved one electron at a time, tried the neighbouring distances' configurations and orbitals, and tried opposite spins on the two atoms. The other methods ranked up to twelve of its configurations within 2 eV of its lowest, in that basis. Its own lowest few and each of theirs were then run in the triple-zeta basis, where each method gives its lowest. They all start from r²SCAN's orbitals, so they can miss a state that it puts higher or lacks, as where Hartree–Fock would part the two spins further, or slide into another of the same symmetry. No solution's stability was tested, so one may be a saddle point, and too high. For each free atom, up to eight within 2 eV were run in every method. A d-block atom was also run from every high-spin filling of its s and d orbitals, and of their hybrids. Under about 100 eV, Hartree–Fock then made a like search of its own for the pair, and gives the lower of its two results. MP2 and CCSD(T) weren't run on that search's states. The turning point of a head-on collision with that energy in the centre-of-mass frame, by interpolating each method's energies. MP2 and CCSD(T) freeze the inner shells of heavy pairs. Hartree–Fock has no correlation, so it's also tallied apart. Pairs of noble gases missed our check against 26 curves of 14 pairs, which were fitted to the scattering of fast beams between 1954 and 1974, and mostly come from one review (Leonas, Sov. Phys. Usp. 15, 266 (1973)). At the middles of those curves, from 0.4 to 78 eV, r²SCAN's closest approach is off by a mean 5.4% (the mark was 5%, the signed mean is +3.7% and the worst 13%), CCSD(T)'s by 5.4% and the ZBL formula's by 9.7%. In its changes between pairs, of a mean 0.61 Å, r²SCAN is off by 21% (the mark was a third), with the right sign in 219 of the 222 over 0.1 Å. Other pairs are unchecked."], "members": [{"member": "H", "r²SCAN": 1.113, "LDA": 1.099, "PBE0": 1.114, "ωB97M-V": 1.118, "Hartree–Fock": 1.137, "MP2": 1.113, "CCSD(T)": 1.11}, {"member": "He", "r²SCAN": 1.405, "LDA": 1.381, "PBE0": 1.399, "ωB97M-V": 1.404, "Hartree–Fock": 1.424, "MP2": 1.405, "CCSD(T)": 1.405}, {"member": "Li", "r²SCAN": 1.476, "LDA": 1.452, "PBE0": 1.472, "ωB97M-V": 1.475, "Hartree–Fock": 1.496, "MP2": 1.472, "CCSD(T)": 1.472}, {"member": "Be", "r²SCAN": 1.528, "LDA": 1.498, "PBE0": 1.524, "ωB97M-V": 1.528, "Hartree–Fock": 1.55, "MP2": 1.52, "CCSD(T)": 1.526}, {"member": "B", "r²SCAN": 1.485, "LDA": 1.466, "PBE0": 1.489, "ωB97M-V": 1.498, "Hartree–Fock": 1.514, "MP2": 1.493, "CCSD(T)": 1.5}, {"member": "C", "r²SCAN": 1.44, "LDA": 1.414, "PBE0": 1.438, "ωB97M-V": 1.447, "Hartree–Fock": 1.488, "MP2": 1.443, "CCSD(T)": 1.449}, {"member": "N", "r²SCAN": 1.431, "LDA": 1.399, "PBE0": 1.427, "ωB97M-V": 1.433, "Hartree–Fock": 1.507, "MP2": 1.436, "CCSD(T)": 1.439}, {"member": "O", "r²SCAN": 1.36, "LDA": 1.334, "PBE0": 1.36, "ωB97M-V": 1.362, "Hartree–Fock": 1.411, "MP2": 1.359, "CCSD(T)": 1.364}, {"member": "F", "r²SCAN": 1.417, "LDA": 1.389, "PBE0": 1.416, "ωB97M-V": 1.42, "Hartree–Fock": 1.455, "MP2": 1.418, "CCSD(T)": 1.421}, {"member": "Ne", "r²SCAN": 1.652, "LDA": 1.623, "PBE0": 1.649, "ωB97M-V": 1.651, "Hartree–Fock": 1.676, "MP2": 1.653, "CCSD(T)": 1.655}, {"member": "Na", "r²SCAN": 1.726, "LDA": 1.7, "PBE0": 1.723, "ωB97M-V": 1.726, "Hartree–Fock": 1.748, "MP2": 1.722, "CCSD(T)": 1.723}, {"member": "Mg", "r²SCAN": 1.784, "LDA": 1.758, "PBE0": 1.782, "ωB97M-V": 1.787, "Hartree–Fock": 1.811, "MP2": 1.775, "CCSD(T)": 1.78}, {"member": "Al", "r²SCAN": 1.778, "LDA": 1.753, "PBE0": 1.777, "ωB97M-V": 1.782, "Hartree–Fock": 1.815, "MP2": 1.778, "CCSD(T)": 1.782}, {"member": "Si", "r²SCAN": 1.743, "LDA": 1.72, "PBE0": 1.743, "ωB97M-V": 1.75, "Hartree–Fock": 1.785, "MP2": 1.751, "CCSD(T)": 1.756}, {"member": "P", "r²SCAN": 1.74, "LDA": 1.709, "PBE0": 1.737, "ωB97M-V": 1.74, "Hartree–Fock": 1.801, "MP2": 1.751, "CCSD(T)": 1.755}, {"member": "S", "r²SCAN": 1.685, "LDA": 1.657, "PBE0": 1.682, "ωB97M-V": 1.686, "Hartree–Fock": 1.736, "MP2": 1.688, "CCSD(T)": 1.695}, {"member": "Cl", "r²SCAN": 1.768, "LDA": 1.736, "PBE0": 1.765, "ωB97M-V": 1.774, "Hartree–Fock": 1.819, "MP2": 1.773, "CCSD(T)": 1.781}, {"member": "Ar", "r²SCAN": 1.959, "LDA": 1.923, "PBE0": 1.953, "ωB97M-V": 1.962, "Hartree–Fock": 2.003, "MP2": 1.961, "CCSD(T)": 1.967}, {"member": "K", "r²SCAN": 1.956, "LDA": 1.919, "PBE0": 1.953, "ωB97M-V": 1.962, "Hartree–Fock": 2.006, "MP2": 1.961, "CCSD(T)": 1.967}, {"member": "Ca", "r²SCAN": 1.913, "LDA": 1.875, "PBE0": 1.916, "ωB97M-V": 1.925, "Hartree–Fock": 1.985, "MP2": 1.924, "CCSD(T)": 1.935}, {"member": "Sc", "r²SCAN": 1.851, "LDA": 1.81, "PBE0": 1.854, "ωB97M-V": 1.865, "Hartree–Fock": 1.932, "MP2": 1.862, "CCSD(T)": 1.87}, {"member": "Ti", "r²SCAN": 1.809, "LDA": 1.76, "PBE0": 1.808, "ωB97M-V": 1.819, "Hartree–Fock": 1.898, "MP2": 1.809, "CCSD(T)": 1.822}, {"member": "V", "r²SCAN": 1.764, "LDA": 1.725, "PBE0": 1.767, "ωB97M-V": 1.775, "Hartree–Fock": 1.852, "MP2": 1.754, "CCSD(T)": 1.778}, {"member": "Cr", "r²SCAN": 1.764, "LDA": 1.714, "PBE0": 1.764, "ωB97M-V": 1.757, "Hartree–Fock": 1.821, "MP2": 1.766, "CCSD(T)": 1.761}, {"member": "Mn", "r²SCAN": 1.75, "LDA": 1.695, "PBE0": 1.758, "ωB97M-V": 1.769, "Hartree–Fock": 1.859, "MP2": 1.748, "CCSD(T)": 1.774}, {"member": "Fe", "r²SCAN": 1.685, "LDA": 1.636, "PBE0": 1.698, "ωB97M-V": 1.703, "Hartree–Fock": 1.811, "MP2": 1.683, "CCSD(T)": 1.717}, {"member": "Co", "r²SCAN": 1.636, "LDA": 1.592, "PBE0": 1.646, "ωB97M-V": 1.653, "Hartree–Fock": 1.781, "MP2": 1.599, "CCSD(T)": 1.651}, {"member": "Ni", "r²SCAN": 1.596, "LDA": 1.557, "PBE0": 1.603, "ωB97M-V": 1.609, "Hartree–Fock": 1.742, "MP2": 1.555, "CCSD(T)": 1.602}, {"member": "Cu", "r²SCAN": 1.634, "LDA": 1.614, "PBE0": 1.643, "ωB97M-V": 1.647, "Hartree–Fock": 1.687, "MP2": 1.629, "CCSD(T)": 1.641}, {"member": "Zn", "r²SCAN": 1.76, "LDA": 1.734, "PBE0": 1.767, "ωB97M-V": 1.77, "Hartree–Fock": 1.808, "MP2": 1.763, "CCSD(T)": 1.771}, {"member": "Ga", "r²SCAN": 1.797, "LDA": 1.77, "PBE0": 1.802, "ωB97M-V": 1.807, "Hartree–Fock": 1.847, "MP2": 1.798, "CCSD(T)": 1.807}, {"member": "Ge", "r²SCAN": 1.798, "LDA": 1.773, "PBE0": 1.802, "ωB97M-V": 1.809, "Hartree–Fock": 1.847, "MP2": 1.802, "CCSD(T)": 1.81}, {"member": "As", "r²SCAN": 1.825, "LDA": 1.791, "PBE0": 1.824, "ωB97M-V": 1.829, "Hartree–Fock": 1.889, "MP2": 1.831, "CCSD(T)": 1.837}, {"member": "Se", "r²SCAN": 1.792, "LDA": 1.762, "PBE0": 1.79, "ωB97M-V": 1.796, "Hartree–Fock": 1.845, "MP2": 1.79, "CCSD(T)": 1.799}, {"member": "Br", "r²SCAN": 1.888, "LDA": 1.855, "PBE0": 1.886, "ωB97M-V": 1.897, "Hartree–Fock": 1.941, "MP2": 1.889, "CCSD(T)": 1.9}, {"member": "Kr", "r²SCAN": 2.07, "LDA": 2.032, "PBE0": 2.063, "ωB97M-V": 2.073, "Hartree–Fock": 2.116, "MP2": 2.07, "CCSD(T)": 2.08}, {"member": "Rb", "r²SCAN": 2.066, "LDA": 2.028, "PBE0": 2.061, "ωB97M-V": 2.071, "Hartree–Fock": 2.116, "MP2": 2.069, "CCSD(T)": 2.077}, {"member": "Sr", "r²SCAN": 2.034, "LDA": 1.998, "PBE0": 2.032, "ωB97M-V": 2.043, "Hartree–Fock": 2.094, "MP2": 2.039, "CCSD(T)": 2.051}, {"member": "Y", "r²SCAN": 1.978, "LDA": 1.939, "PBE0": 1.975, "ωB97M-V": 1.987, "Hartree–Fock": 2.039, "MP2": 1.985, "CCSD(T)": 1.991}, {"member": "Zr", "r²SCAN": 1.932, "LDA": 1.886, "PBE0": 1.923, "ωB97M-V": 1.934, "Hartree–Fock": 1.997, "MP2": 1.922, "CCSD(T)": 1.939}, {"member": "Nb", "r²SCAN": 1.886, "LDA": 1.85, "PBE0": 1.883, "ωB97M-V": 1.892, "Hartree–Fock": 1.951, "MP2": 1.874, "CCSD(T)": 1.889}, {"member": "Mo", "r²SCAN": 1.883, "LDA": 1.832, "PBE0": 1.875, "ωB97M-V": 1.872, "Hartree–Fock": 1.957, "MP2": 1.865, "CCSD(T)": 1.875}, {"member": "Ru", "r²SCAN": 1.789, "LDA": 1.747, "PBE0": 1.79, "ωB97M-V": 1.789, "Hartree–Fock": 1.877, "MP2": 1.773, "CCSD(T)": 1.792}, {"member": "Rh", "r²SCAN": 1.756, "LDA": 1.713, "PBE0": 1.756, "ωB97M-V": 1.756, "Hartree–Fock": 1.828, "MP2": 1.736, "CCSD(T)": 1.756}, {"member": "Pd", "r²SCAN": 1.73, "LDA": 1.706, "PBE0": 1.736, "ωB97M-V": 1.746, "Hartree–Fock": 1.781, "MP2": 1.724, "CCSD(T)": 1.736}, {"member": "Cd", "r²SCAN": 1.911, "LDA": 1.881, "PBE0": 1.913, "ωB97M-V": 1.915, "Hartree–Fock": 1.952, "MP2": 1.902, "CCSD(T)": 1.914}, {"member": "In", "r²SCAN": 1.943, "LDA": 1.913, "PBE0": 1.944, "ωB97M-V": 1.948, "Hartree–Fock": 1.986, "MP2": 1.947, "CCSD(T)": 1.955}, {"member": "Sn", "r²SCAN": 1.948, "LDA": 1.92, "PBE0": 1.949, "ωB97M-V": 1.954, "Hartree–Fock": 1.992, "MP2": 1.947, "CCSD(T)": 1.957}, {"member": "Sb", "r²SCAN": 1.982, "LDA": 1.943, "PBE0": 1.977, "ωB97M-V": 1.981, "Hartree–Fock": 2.041, "MP2": 1.984, "CCSD(T)": 1.992}, {"member": "Te", "r²SCAN": 1.956, "LDA": 1.921, "PBE0": 1.951, "ωB97M-V": 1.957, "Hartree–Fock": 2.008, "MP2": 1.95, "CCSD(T)": 1.962}, {"member": "I", "r²SCAN": 2.049, "LDA": 2.014, "PBE0": 2.045, "ωB97M-V": 2.058, "Hartree–Fock": 2.104, "MP2": 2.048, "CCSD(T)": 2.062}, {"member": "Xe", "r²SCAN": 2.208, "LDA": 2.168, "PBE0": 2.2, "ωB97M-V": 2.211, "Hartree–Fock": 2.259, "MP2": 2.205, "CCSD(T)": 2.218}, {"member": "Cs", "r²SCAN": 2.184, "LDA": 2.145, "PBE0": 2.178, "ωB97M-V": 2.19, "Hartree–Fock": 2.242, "MP2": 2.198, "CCSD(T)": 2.203}, {"member": "Ba", "r²SCAN": 2.132, "LDA": 2.095, "PBE0": 2.129, "ωB97M-V": 2.142, "Hartree–Fock": 2.201, "MP2": 2.15, "CCSD(T)": 2.158}, {"member": "La", "r²SCAN": 2.074, "LDA": 2.025, "PBE0": 2.069, "ωB97M-V": 2.076, "Hartree–Fock": 2.155, "MP2": 2.079, "CCSD(T)": 2.092}, {"member": "Lu", "r²SCAN": 1.951, "LDA": 1.918, "PBE0": 1.959, "ωB97M-V": 1.968, "Hartree–Fock": 2.016, "MP2": 1.954, "CCSD(T)": 1.97}, {"member": "Hf", "r²SCAN": 1.931, "LDA": 1.897, "PBE0": 1.936, "ωB97M-V": 1.947, "Hartree–Fock": 2.005, "MP2": 1.935, "CCSD(T)": 1.951}, {"member": "Ta", "r²SCAN": 1.9, "LDA": 1.865, "PBE0": 1.903, "ωB97M-V": 1.916, "Hartree–Fock": 1.961, "MP2": 1.891, "CCSD(T)": 1.913}, {"member": "W", "r²SCAN": 1.89, "LDA": 1.843, "PBE0": 1.886, "ωB97M-V": 1.884, "Hartree–Fock": 1.963, "MP2": 1.869, "CCSD(T)": 1.882}, {"member": "Re", "r²SCAN": 1.882, "LDA": 1.841, "PBE0": 1.885, "ωB97M-V": 1.897, "Hartree–Fock": 1.964, "MP2": 1.898, "CCSD(T)": 1.909}, {"member": "Os", "r²SCAN": 1.83, "LDA": 1.792, "PBE0": 1.831, "ωB97M-V": 1.842, "Hartree–Fock": 1.919, "MP2": 1.832, "CCSD(T)": 1.847}, {"member": "Ir", "r²SCAN": 1.794, "LDA": 1.754, "PBE0": 1.794, "ωB97M-V": 1.8, "Hartree–Fock": 1.865, "MP2": 1.787, "CCSD(T)": 1.804}, {"member": "Pt", "r²SCAN": 1.762, "LDA": 1.732, "PBE0": 1.764, "ωB97M-V": 1.77, "Hartree–Fock": 1.821, "MP2": 1.753, "CCSD(T)": 1.767}, {"member": "Au", "r²SCAN": 1.827, "LDA": 1.804, "PBE0": 1.833, "ωB97M-V": 1.839, "Hartree–Fock": 1.872, "MP2": 1.828, "CCSD(T)": 1.838}, {"member": "Hg", "r²SCAN": 1.952, "LDA": 1.921, "PBE0": 1.953, "ωB97M-V": 1.956, "Hartree–Fock": 1.993, "MP2": 1.954, "CCSD(T)": 1.964}, {"member": "Tl", "r²SCAN": 1.988, "LDA": 1.956, "PBE0": 1.988, "ωB97M-V": 1.992, "Hartree–Fock": 2.032, "MP2": 1.993, "CCSD(T)": 2.001}, {"member": "Pb", "r²SCAN": 2.0, "LDA": 1.97, "PBE0": 2.0, "ωB97M-V": 2.005, "Hartree–Fock": 2.044, "MP2": 2.005, "CCSD(T)": 2.013}, {"member": "Bi", "r²SCAN": 2.043, "LDA": 2.0, "PBE0": 2.036, "ωB97M-V": 2.039, "Hartree–Fock": 2.102, "MP2": 2.041, "CCSD(T)": 2.05}], "agreement": {"margin": 0.005, "all methods but Hartree–Fock": {"on_each_member's_sign": {"agree": 68, "disagree": 0}, "on_each_pair's_order": {"agree": 2171, "disagree": 29, "too_close_to_tell": 78}}, "all methods": {"on_each_member's_sign": {"agree": 68, "disagree": 0}, "on_each_pair's_order": {"agree": 2114, "disagree": 92, "too_close_to_tell": 72}}, "LDA against r²SCAN": {"on_each_member's_sign": {"agree": 68, "disagree": 0}, "on_each_pair's_order": {"agree": 2199, "disagree": 8, "too_close_to_tell": 71}, "mean_difference": -0.0342, "mean_absolute_difference_as_percent_of_the_mean_size": 1.9, "mean_absolute_difference_in_changes_between_members_as_percent_of_their_mean_size": 4.2}, "PBE0 against r²SCAN": {"on_each_member's_sign": {"agree": 68, "disagree": 0}, "on_each_pair's_order": {"agree": 2217, "disagree": 1, "too_close_to_tell": 60}, "mean_difference": -0.000309, "mean_absolute_difference_as_percent_of_the_mean_size": 0.2, "mean_absolute_difference_in_changes_between_members_as_percent_of_their_mean_size": 2.3}, "ωB97M-V against r²SCAN": {"on_each_member's_sign": {"agree": 68, "disagree": 0}, "on_each_pair's_order": {"agree": 2209, "disagree": 5, "too_close_to_tell": 64}, "mean_difference": 0.00612, "mean_absolute_difference_as_percent_of_the_mean_size": 0.4, "mean_absolute_difference_in_changes_between_members_as_percent_of_their_mean_size": 3.1}, "MP2 against r²SCAN": {"on_each_member's_sign": {"agree": 68, "disagree": 0}, "on_each_pair's_order": {"agree": 2205, "disagree": 6, "too_close_to_tell": 67}, "mean_difference": -0.00129, "mean_absolute_difference_as_percent_of_the_mean_size": 0.4, "mean_absolute_difference_in_changes_between_members_as_percent_of_their_mean_size": 4.5}, "CCSD(T) against r²SCAN": {"on_each_member's_sign": {"agree": 68, "disagree": 0}, "on_each_pair's_order": {"agree": 2204, "disagree": 5, "too_close_to_tell": 69}, "mean_difference": 0.00972, "mean_absolute_difference_as_percent_of_the_mean_size": 0.6, "mean_absolute_difference_in_changes_between_members_as_percent_of_their_mean_size": 3.9}, "Hartree–Fock against r²SCAN": {"on_each_member's_sign": {"agree": 68, "disagree": 0}, "on_each_pair's_order": {"agree": 2150, "disagree": 52, "too_close_to_tell": 76}, "mean_difference": 0.059, "mean_absolute_difference_as_percent_of_the_mean_size": 3.3, "mean_absolute_difference_in_changes_between_members_as_percent_of_their_mean_size": 11.6}}}, {"quantity": "the closest approach at 100 eV, in Å", "methods_and_checks": ["All-electron calculations in PySCF, spin-unrestricted, with scalar relativity (spin-free X2C), Gaussian nuclei, density fitting and no spin–orbit coupling. The basis is Dyall's uncontracted all-electron triple-zeta one, to which we added even-tempered diffuse functions, and d and f functions in its gaps. It has no counterpoise correction. Of the functionals, r²SCAN is the main one, and only ωB97M-V has a term for dispersion. At each distance r²SCAN searched the spins and the numbers of filled σ, π, δ and φ orbitals, in the like double-zeta basis, with real orbitals and the symmetry C2v. It moved one electron at a time, tried the neighbouring distances' configurations and orbitals, and tried opposite spins on the two atoms. The other methods ranked up to twelve of its configurations within 2 eV of its lowest, in that basis. Its own lowest few and each of theirs were then run in the triple-zeta basis, where each method gives its lowest. They all start from r²SCAN's orbitals, so they can miss a state that it puts higher or lacks, as where Hartree–Fock would part the two spins further, or slide into another of the same symmetry. No solution's stability was tested, so one may be a saddle point, and too high. For each free atom, up to eight within 2 eV were run in every method. A d-block atom was also run from every high-spin filling of its s and d orbitals, and of their hybrids. Under about 100 eV, Hartree–Fock then made a like search of its own for the pair, and gives the lower of its two results. MP2 and CCSD(T) weren't run on that search's states. The turning point of a head-on collision with that energy in the centre-of-mass frame, by interpolating each method's energies. MP2 and CCSD(T) freeze the inner shells of heavy pairs. Hartree–Fock has no correlation, so it's also tallied apart. Pairs of noble gases missed our check against 26 curves of 14 pairs, which were fitted to the scattering of fast beams between 1954 and 1974, and mostly come from one review (Leonas, Sov. Phys. Usp. 15, 266 (1973)). At the middles of those curves, from 0.4 to 78 eV, r²SCAN's closest approach is off by a mean 5.4% (the mark was 5%, the signed mean is +3.7% and the worst 13%), CCSD(T)'s by 5.4% and the ZBL formula's by 9.7%. In its changes between pairs, of a mean 0.61 Å, r²SCAN is off by 21% (the mark was a third), with the right sign in 219 of the 222 over 0.1 Å. Other pairs are unchecked."], "members": [{"member": "H", "r²SCAN": 0.568, "LDA": 0.566, "PBE0": 0.568, "ωB97M-V": 0.568, "Hartree–Fock": 0.57, "MP2": 0.567, "CCSD(T)": 0.567}, {"member": "He", "r²SCAN": 0.717, "LDA": 0.714, "PBE0": 0.717, "ωB97M-V": 0.717, "Hartree–Fock": 0.722, "MP2": 0.717, "CCSD(T)": 0.718}, {"member": "Li", "r²SCAN": 0.794, "LDA": 0.79, "PBE0": 0.794, "ωB97M-V": 0.795, "Hartree–Fock": 0.8, "MP2": 0.794, "CCSD(T)": 0.794}, {"member": "Be", "r²SCAN": 0.857, "LDA": 0.852, "PBE0": 0.857, "ωB97M-V": 0.859, "Hartree–Fock": 0.864, "MP2": 0.858, "CCSD(T)": 0.859}, {"member": "B", "r²SCAN": 0.895, "LDA": 0.889, "PBE0": 0.895, "ωB97M-V": 0.897, "Hartree–Fock": 0.904, "MP2": 0.896, "CCSD(T)": 0.898}, {"member": "C", "r²SCAN": 0.919, "LDA": 0.912, "PBE0": 0.919, "ωB97M-V": 0.92, "Hartree–Fock": 0.929, "MP2": 0.92, "CCSD(T)": 0.922}, {"member": "N", "r²SCAN": 0.934, "LDA": 0.926, "PBE0": 0.933, "ωB97M-V": 0.934, "Hartree–Fock": 0.944, "MP2": 0.934, "CCSD(T)": 0.936}, {"member": "O", "r²SCAN": 0.936, "LDA": 0.93, "PBE0": 0.936, "ωB97M-V": 0.937, "Hartree–Fock": 0.945, "MP2": 0.937, "CCSD(T)": 0.938}, {"member": "F", "r²SCAN": 0.955, "LDA": 0.949, "PBE0": 0.954, "ωB97M-V": 0.956, "Hartree–Fock": 0.961, "MP2": 0.955, "CCSD(T)": 0.956}, {"member": "Ne", "r²SCAN": 0.99, "LDA": 0.985, "PBE0": 0.989, "ωB97M-V": 0.991, "Hartree–Fock": 0.995, "MP2": 0.991, "CCSD(T)": 0.991}, {"member": "Na", "r²SCAN": 1.019, "LDA": 1.013, "PBE0": 1.018, "ωB97M-V": 1.019, "Hartree–Fock": 1.024, "MP2": 1.019, "CCSD(T)": 1.019}, {"member": "Mg", "r²SCAN": 1.053, "LDA": 1.046, "PBE0": 1.052, "ωB97M-V": 1.054, "Hartree–Fock": 1.059, "MP2": 1.052, "CCSD(T)": 1.052}, {"member": "Al", "r²SCAN": 1.083, "LDA": 1.076, "PBE0": 1.083, "ωB97M-V": 1.084, "Hartree–Fock": 1.09, "MP2": 1.083, "CCSD(T)": 1.084}, {"member": "Si", "r²SCAN": 1.107, "LDA": 1.1, "PBE0": 1.106, "ωB97M-V": 1.108, "Hartree–Fock": 1.116, "MP2": 1.109, "CCSD(T)": 1.11}, {"member": "P", "r²SCAN": 1.127, "LDA": 1.119, "PBE0": 1.126, "ωB97M-V": 1.127, "Hartree–Fock": 1.138, "MP2": 1.129, "CCSD(T)": 1.13}, {"member": "S", "r²SCAN": 1.135, "LDA": 1.127, "PBE0": 1.134, "ωB97M-V": 1.136, "Hartree–Fock": 1.146, "MP2": 1.136, "CCSD(T)": 1.137}, {"member": "Cl", "r²SCAN": 1.155, "LDA": 1.147, "PBE0": 1.154, "ωB97M-V": 1.156, "Hartree–Fock": 1.165, "MP2": 1.156, "CCSD(T)": 1.157}, {"member": "Ar", "r²SCAN": 1.185, "LDA": 1.177, "PBE0": 1.185, "ωB97M-V": 1.188, "Hartree–Fock": 1.197, "MP2": 1.188, "CCSD(T)": 1.189}, {"member": "K", "r²SCAN": 1.192, "LDA": 1.183, "PBE0": 1.192, "ωB97M-V": 1.195, "Hartree–Fock": 1.208, "MP2": 1.196, "CCSD(T)": 1.197}, {"member": "Ca", "r²SCAN": 1.187, "LDA": 1.179, "PBE0": 1.189, "ωB97M-V": 1.192, "Hartree–Fock": 1.206, "MP2": 1.193, "CCSD(T)": 1.195}, {"member": "Sc", "r²SCAN": 1.172, "LDA": 1.164, "PBE0": 1.174, "ωB97M-V": 1.177, "Hartree–Fock": 1.189, "MP2": 1.176, "CCSD(T)": 1.179}, {"member": "Ti", "r²SCAN": 1.159, "LDA": 1.15, "PBE0": 1.159, "ωB97M-V": 1.162, "Hartree–Fock": 1.176, "MP2": 1.16, "CCSD(T)": 1.164}, {"member": "V", "r²SCAN": 1.148, "LDA": 1.139, "PBE0": 1.149, "ωB97M-V": 1.15, "Hartree–Fock": 1.165, "MP2": 1.148, "CCSD(T)": 1.151}, {"member": "Cr", "r²SCAN": 1.14, "LDA": 1.13, "PBE0": 1.141, "ωB97M-V": 1.142, "Hartree–Fock": 1.159, "MP2": 1.139, "CCSD(T)": 1.143}, {"member": "Mn", "r²SCAN": 1.127, "LDA": 1.117, "PBE0": 1.129, "ωB97M-V": 1.131, "Hartree–Fock": 1.151, "MP2": 1.128, "CCSD(T)": 1.133}, {"member": "Fe", "r²SCAN": 1.11, "LDA": 1.101, "PBE0": 1.112, "ωB97M-V": 1.114, "Hartree–Fock": 1.133, "MP2": 1.113, "CCSD(T)": 1.117}, {"member": "Co", "r²SCAN": 1.099, "LDA": 1.091, "PBE0": 1.101, "ωB97M-V": 1.103, "Hartree–Fock": 1.12, "MP2": 1.098, "CCSD(T)": 1.104}, {"member": "Ni", "r²SCAN": 1.094, "LDA": 1.087, "PBE0": 1.095, "ωB97M-V": 1.097, "Hartree–Fock": 1.109, "MP2": 1.092, "CCSD(T)": 1.096}, {"member": "Cu", "r²SCAN": 1.106, "LDA": 1.101, "PBE0": 1.107, "ωB97M-V": 1.109, "Hartree–Fock": 1.113, "MP2": 1.107, "CCSD(T)": 1.108}, {"member": "Zn", "r²SCAN": 1.131, "LDA": 1.126, "PBE0": 1.131, "ωB97M-V": 1.133, "Hartree–Fock": 1.137, "MP2": 1.133, "CCSD(T)": 1.134}, {"member": "Ga", "r²SCAN": 1.153, "LDA": 1.147, "PBE0": 1.154, "ωB97M-V": 1.155, "Hartree–Fock": 1.161, "MP2": 1.153, "CCSD(T)": 1.154}, {"member": "Ge", "r²SCAN": 1.174, "LDA": 1.167, "PBE0": 1.174, "ωB97M-V": 1.176, "Hartree–Fock": 1.183, "MP2": 1.173, "CCSD(T)": 1.175}, {"member": "As", "r²SCAN": 1.196, "LDA": 1.188, "PBE0": 1.196, "ωB97M-V": 1.197, "Hartree–Fock": 1.206, "MP2": 1.195, "CCSD(T)": 1.197}, {"member": "Se", "r²SCAN": 1.21, "LDA": 1.203, "PBE0": 1.21, "ωB97M-V": 1.211, "Hartree–Fock": 1.22, "MP2": 1.209, "CCSD(T)": 1.211}, {"member": "Br", "r²SCAN": 1.237, "LDA": 1.228, "PBE0": 1.236, "ωB97M-V": 1.238, "Hartree–Fock": 1.246, "MP2": 1.235, "CCSD(T)": 1.238}, {"member": "Kr", "r²SCAN": 1.273, "LDA": 1.265, "PBE0": 1.273, "ωB97M-V": 1.276, "Hartree–Fock": 1.284, "MP2": 1.273, "CCSD(T)": 1.276}, {"member": "Rb", "r²SCAN": 1.286, "LDA": 1.277, "PBE0": 1.286, "ωB97M-V": 1.289, "Hartree–Fock": 1.301, "MP2": 1.29, "CCSD(T)": 1.292}, {"member": "Sr", "r²SCAN": 1.291, "LDA": 1.282, "PBE0": 1.291, "ωB97M-V": 1.295, "Hartree–Fock": 1.307, "MP2": 1.295, "CCSD(T)": 1.298}, {"member": "Y", "r²SCAN": 1.285, "LDA": 1.275, "PBE0": 1.285, "ωB97M-V": 1.288, "Hartree–Fock": 1.3, "MP2": 1.287, "CCSD(T)": 1.29}, {"member": "Zr", "r²SCAN": 1.278, "LDA": 1.267, "PBE0": 1.277, "ωB97M-V": 1.28, "Hartree–Fock": 1.293, "MP2": 1.277, "CCSD(T)": 1.282}, {"member": "Nb", "r²SCAN": 1.271, "LDA": 1.26, "PBE0": 1.27, "ωB97M-V": 1.272, "Hartree–Fock": 1.287, "MP2": 1.268, "CCSD(T)": 1.273}, {"member": "Mo", "r²SCAN": 1.264, "LDA": 1.254, "PBE0": 1.264, "ωB97M-V": 1.265, "Hartree–Fock": 1.282, "MP2": 1.262, "CCSD(T)": 1.267}, {"member": "Ru", "r²SCAN": 1.239, "LDA": 1.23, "PBE0": 1.239, "ωB97M-V": 1.24, "Hartree–Fock": 1.255, "MP2": 1.237, "CCSD(T)": 1.241}, {"member": "Rh", "r²SCAN": 1.23, "LDA": 1.222, "PBE0": 1.23, "ωB97M-V": 1.231, "Hartree–Fock": 1.244, "MP2": 1.228, "CCSD(T)": 1.232}, {"member": "Pd", "r²SCAN": 1.227, "LDA": 1.221, "PBE0": 1.227, "ωB97M-V": 1.23, "Hartree–Fock": 1.237, "MP2": 1.227, "CCSD(T)": 1.229}, {"member": "Cd", "r²SCAN": 1.258, "LDA": 1.251, "PBE0": 1.258, "ωB97M-V": 1.259, "Hartree–Fock": 1.266, "MP2": 1.257, "CCSD(T)": 1.259}, {"member": "In", "r²SCAN": 1.273, "LDA": 1.266, "PBE0": 1.273, "ωB97M-V": 1.274, "Hartree–Fock": 1.282, "MP2": 1.275, "CCSD(T)": 1.277}, {"member": "Sn", "r²SCAN": 1.288, "LDA": 1.281, "PBE0": 1.288, "ωB97M-V": 1.29, "Hartree–Fock": 1.298, "MP2": 1.287, "CCSD(T)": 1.29}, {"member": "Sb", "r²SCAN": 1.307, "LDA": 1.298, "PBE0": 1.306, "ωB97M-V": 1.307, "Hartree–Fock": 1.317, "MP2": 1.306, "CCSD(T)": 1.308}, {"member": "Te", "r²SCAN": 1.32, "LDA": 1.311, "PBE0": 1.318, "ωB97M-V": 1.32, "Hartree–Fock": 1.33, "MP2": 1.317, "CCSD(T)": 1.32}, {"member": "I", "r²SCAN": 1.344, "LDA": 1.335, "PBE0": 1.343, "ωB97M-V": 1.346, "Hartree–Fock": 1.355, "MP2": 1.342, "CCSD(T)": 1.346}, {"member": "Xe", "r²SCAN": 1.377, "LDA": 1.367, "PBE0": 1.375, "ωB97M-V": 1.379, "Hartree–Fock": 1.389, "MP2": 1.377, "CCSD(T)": 1.38}, {"member": "Cs", "r²SCAN": 1.384, "LDA": 1.375, "PBE0": 1.384, "ωB97M-V": 1.387, "Hartree–Fock": 1.401, "MP2": 1.393, "CCSD(T)": 1.394}, {"member": "Ba", "r²SCAN": 1.382, "LDA": 1.372, "PBE0": 1.383, "ωB97M-V": 1.387, "Hartree–Fock": 1.403, "MP2": 1.394, "CCSD(T)": 1.396}, {"member": "La", "r²SCAN": 1.366, "LDA": 1.354, "PBE0": 1.367, "ωB97M-V": 1.37, "Hartree–Fock": 1.393, "MP2": 1.377, "CCSD(T)": 1.38}, {"member": "Lu", "r²SCAN": 1.282, "LDA": 1.274, "PBE0": 1.284, "ωB97M-V": 1.287, "Hartree–Fock": 1.3, "MP2": 1.283, "CCSD(T)": 1.289}, {"member": "Hf", "r²SCAN": 1.287, "LDA": 1.279, "PBE0": 1.289, "ωB97M-V": 1.292, "Hartree–Fock": 1.304, "MP2": 1.289, "CCSD(T)": 1.294}, {"member": "Ta", "r²SCAN": 1.289, "LDA": 1.279, "PBE0": 1.289, "ωB97M-V": 1.292, "Hartree–Fock": 1.305, "MP2": 1.285, "CCSD(T)": 1.292}, {"member": "W", "r²SCAN": 1.29, "LDA": 1.28, "PBE0": 1.291, "ωB97M-V": 1.292, "Hartree–Fock": 1.308, "MP2": 1.286, "CCSD(T)": 1.291}, {"member": "Re", "r²SCAN": 1.287, "LDA": 1.279, "PBE0": 1.288, "ωB97M-V": 1.291, "Hartree–Fock": 1.306, "MP2": 1.292, "CCSD(T)": 1.295}, {"member": "Os", "r²SCAN": 1.28, "LDA": 1.272, "PBE0": 1.28, "ωB97M-V": 1.283, "Hartree–Fock": 1.296, "MP2": 1.283, "CCSD(T)": 1.286}, {"member": "Ir", "r²SCAN": 1.276, "LDA": 1.267, "PBE0": 1.276, "ωB97M-V": 1.278, "Hartree–Fock": 1.29, "MP2": 1.277, "CCSD(T)": 1.28}, {"member": "Pt", "r²SCAN": 1.274, "LDA": 1.267, "PBE0": 1.274, "ωB97M-V": 1.275, "Hartree–Fock": 1.285, "MP2": 1.275, "CCSD(T)": 1.277}, {"member": "Au", "r²SCAN": 1.288, "LDA": 1.282, "PBE0": 1.288, "ωB97M-V": 1.29, "Hartree–Fock": 1.297, "MP2": 1.29, "CCSD(T)": 1.292}, {"member": "Hg", "r²SCAN": 1.309, "LDA": 1.303, "PBE0": 1.309, "ωB97M-V": 1.31, "Hartree–Fock": 1.317, "MP2": 1.312, "CCSD(T)": 1.313}, {"member": "Tl", "r²SCAN": 1.324, "LDA": 1.317, "PBE0": 1.324, "ωB97M-V": 1.325, "Hartree–Fock": 1.333, "MP2": 1.327, "CCSD(T)": 1.328}, {"member": "Pb", "r²SCAN": 1.339, "LDA": 1.331, "PBE0": 1.338, "ωB97M-V": 1.34, "Hartree–Fock": 1.348, "MP2": 1.341, "CCSD(T)": 1.342}, {"member": "Bi", "r²SCAN": 1.357, "LDA": 1.348, "PBE0": 1.355, "ωB97M-V": 1.357, "Hartree–Fock": 1.367, "MP2": 1.356, "CCSD(T)": 1.358}], "agreement": {"margin": 0.005, "all methods but Hartree–Fock": {"on_each_member's_sign": {"agree": 68, "disagree": 0}, "on_each_pair's_order": {"agree": 2177, "disagree": 0, "too_close_to_tell": 101}}, "all methods": {"on_each_member's_sign": {"agree": 68, "disagree": 0}, "on_each_pair's_order": {"agree": 2165, "disagree": 2, "too_close_to_tell": 111}}, "LDA against r²SCAN": {"on_each_member's_sign": {"agree": 68, "disagree": 0}, "on_each_pair's_order": {"agree": 2190, "disagree": 0, "too_close_to_tell": 88}, "mean_difference": -0.00778, "mean_absolute_difference_as_percent_of_the_mean_size": 0.7, "mean_absolute_difference_in_changes_between_members_as_percent_of_their_mean_size": 1.2}, "PBE0 against r²SCAN": {"on_each_member's_sign": {"agree": 68, "disagree": 0}, "on_each_pair's_order": {"agree": 2189, "disagree": 0, "too_close_to_tell": 89}, "mean_difference": 2.94e-05, "mean_absolute_difference_as_percent_of_the_mean_size": 0.1, "mean_absolute_difference_in_changes_between_members_as_percent_of_their_mean_size": 0.6}, "ωB97M-V against r²SCAN": {"on_each_member's_sign": {"agree": 68, "disagree": 0}, "on_each_pair's_order": {"agree": 2189, "disagree": 0, "too_close_to_tell": 89}, "mean_difference": 0.002, "mean_absolute_difference_as_percent_of_the_mean_size": 0.2, "mean_absolute_difference_in_changes_between_members_as_percent_of_their_mean_size": 0.9}, "MP2 against r²SCAN": {"on_each_member's_sign": {"agree": 68, "disagree": 0}, "on_each_pair's_order": {"agree": 2186, "disagree": 0, "too_close_to_tell": 92}, "mean_difference": 0.000956, "mean_absolute_difference_as_percent_of_the_mean_size": 0.2, "mean_absolute_difference_in_changes_between_members_as_percent_of_their_mean_size": 1.8}, "CCSD(T) against r²SCAN": {"on_each_member's_sign": {"agree": 68, "disagree": 0}, "on_each_pair's_order": {"agree": 2186, "disagree": 0, "too_close_to_tell": 92}, "mean_difference": 0.0034, "mean_absolute_difference_as_percent_of_the_mean_size": 0.3, "mean_absolute_difference_in_changes_between_members_as_percent_of_their_mean_size": 1.8}, "Hartree–Fock against r²SCAN": {"on_each_member's_sign": {"agree": 68, "disagree": 0}, "on_each_pair's_order": {"agree": 2173, "disagree": 1, "too_close_to_tell": 104}, "mean_difference": 0.0124, "mean_absolute_difference_as_percent_of_the_mean_size": 1.1, "mean_absolute_difference_in_changes_between_members_as_percent_of_their_mean_size": 3.4}}}, {"quantity": "the closest approach at 100 eV less the ZBL formula's, in % of that", "methods_and_checks": ["All-electron calculations in PySCF, spin-unrestricted, with scalar relativity (spin-free X2C), Gaussian nuclei, density fitting and no spin–orbit coupling. The basis is Dyall's uncontracted all-electron triple-zeta one, to which we added even-tempered diffuse functions, and d and f functions in its gaps. It has no counterpoise correction. Of the functionals, r²SCAN is the main one, and only ωB97M-V has a term for dispersion. At each distance r²SCAN searched the spins and the numbers of filled σ, π, δ and φ orbitals, in the like double-zeta basis, with real orbitals and the symmetry C2v. It moved one electron at a time, tried the neighbouring distances' configurations and orbitals, and tried opposite spins on the two atoms. The other methods ranked up to twelve of its configurations within 2 eV of its lowest, in that basis. Its own lowest few and each of theirs were then run in the triple-zeta basis, where each method gives its lowest. They all start from r²SCAN's orbitals, so they can miss a state that it puts higher or lacks, as where Hartree–Fock would part the two spins further, or slide into another of the same symmetry. No solution's stability was tested, so one may be a saddle point, and too high. For each free atom, up to eight within 2 eV were run in every method. A d-block atom was also run from every high-spin filling of its s and d orbitals, and of their hybrids. Under about 100 eV, Hartree–Fock then made a like search of its own for the pair, and gives the lower of its two results. MP2 and CCSD(T) weren't run on that search's states. The turning point of a head-on collision with that energy in the centre-of-mass frame, by interpolating each method's energies. MP2 and CCSD(T) freeze the inner shells of heavy pairs. Hartree–Fock has no correlation, so it's also tallied apart. Pairs of noble gases missed our check against 26 curves of 14 pairs, which were fitted to the scattering of fast beams between 1954 and 1974, and mostly come from one review (Leonas, Sov. Phys. Usp. 15, 266 (1973)). At the middles of those curves, from 0.4 to 78 eV, r²SCAN's closest approach is off by a mean 5.4% (the mark was 5%, the signed mean is +3.7% and the worst 13%), CCSD(T)'s by 5.4% and the ZBL formula's by 9.7%. In its changes between pairs, of a mean 0.61 Å, r²SCAN is off by 21% (the mark was a third), with the right sign in 219 of the 222 over 0.1 Å. Other pairs are unchecked."], "members": [{"member": "H", "r²SCAN": 0.6, "LDA": 0.2, "PBE0": 0.5, "ωB97M-V": 0.6, "Hartree–Fock": 0.9, "MP2": 0.3, "CCSD(T)": 0.4}, {"member": "He", "r²SCAN": 4.1, "LDA": 3.5, "PBE0": 4.0, "ωB97M-V": 4.1, "Hartree–Fock": 4.7, "MP2": 4.1, "CCSD(T)": 4.1}, {"member": "Li", "r²SCAN": 3.9, "LDA": 3.3, "PBE0": 3.9, "ωB97M-V": 3.9, "Hartree–Fock": 4.6, "MP2": 3.9, "CCSD(T)": 3.9}, {"member": "Be", "r²SCAN": 4.7, "LDA": 4.1, "PBE0": 4.7, "ωB97M-V": 5.0, "Hartree–Fock": 5.5, "MP2": 4.8, "CCSD(T)": 5.0}, {"member": "B", "r²SCAN": 4.0, "LDA": 3.3, "PBE0": 4.0, "ωB97M-V": 4.3, "Hartree–Fock": 5.0, "MP2": 4.2, "CCSD(T)": 4.3}, {"member": "C", "r²SCAN": 2.7, "LDA": 2.0, "PBE0": 2.7, "ωB97M-V": 2.9, "Hartree–Fock": 3.9, "MP2": 2.9, "CCSD(T)": 3.0}, {"member": "N", "r²SCAN": 1.1, "LDA": 0.4, "PBE0": 1.1, "ωB97M-V": 1.2, "Hartree–Fock": 2.3, "MP2": 1.2, "CCSD(T)": 1.4}, {"member": "O", "r²SCAN": -1.2, "LDA": -1.9, "PBE0": -1.3, "ωB97M-V": -1.1, "Hartree–Fock": -0.3, "MP2": -1.2, "CCSD(T)": -1.0}, {"member": "F", "r²SCAN": -1.5, "LDA": -2.1, "PBE0": -1.5, "ωB97M-V": -1.4, "Hartree–Fock": -0.9, "MP2": -1.4, "CCSD(T)": -1.4}, {"member": "Ne", "r²SCAN": 0.2, "LDA": -0.4, "PBE0": 0.1, "ωB97M-V": 0.2, "Hartree–Fock": 0.6, "MP2": 0.2, "CCSD(T)": 0.2}, {"member": "Na", "r²SCAN": 1.3, "LDA": 0.7, "PBE0": 1.2, "ωB97M-V": 1.3, "Hartree–Fock": 1.8, "MP2": 1.3, "CCSD(T)": 1.3}, {"member": "Mg", "r²SCAN": 3.1, "LDA": 2.5, "PBE0": 3.0, "ωB97M-V": 3.2, "Hartree–Fock": 3.7, "MP2": 3.0, "CCSD(T)": 3.0}, {"member": "Al", "r²SCAN": 4.6, "LDA": 3.9, "PBE0": 4.5, "ωB97M-V": 4.7, "Hartree–Fock": 5.3, "MP2": 4.6, "CCSD(T)": 4.6}, {"member": "Si", "r²SCAN": 5.5, "LDA": 4.9, "PBE0": 5.5, "ωB97M-V": 5.6, "Hartree–Fock": 6.4, "MP2": 5.8, "CCSD(T)": 5.8}, {"member": "P", "r²SCAN": 6.2, "LDA": 5.5, "PBE0": 6.1, "ωB97M-V": 6.2, "Hartree–Fock": 7.2, "MP2": 6.4, "CCSD(T)": 6.5}, {"member": "S", "r²SCAN": 5.9, "LDA": 5.1, "PBE0": 5.8, "ωB97M-V": 5.9, "Hartree–Fock": 6.9, "MP2": 6.0, "CCSD(T)": 6.1}, {"member": "Cl", "r²SCAN": 6.6, "LDA": 5.9, "PBE0": 6.6, "ωB97M-V": 6.8, "Hartree–Fock": 7.6, "MP2": 6.7, "CCSD(T)": 6.9}, {"member": "Ar", "r²SCAN": 8.5, "LDA": 7.7, "PBE0": 8.4, "ωB97M-V": 8.7, "Hartree–Fock": 9.6, "MP2": 8.7, "CCSD(T)": 8.9}, {"member": "K", "r²SCAN": 8.2, "LDA": 7.4, "PBE0": 8.2, "ωB97M-V": 8.5, "Hartree–Fock": 9.7, "MP2": 8.5, "CCSD(T)": 8.7}, {"member": "Ca", "r²SCAN": 6.9, "LDA": 6.2, "PBE0": 7.0, "ωB97M-V": 7.4, "Hartree–Fock": 8.6, "MP2": 7.4, "CCSD(T)": 7.6}, {"member": "Sc", "r²SCAN": 4.8, "LDA": 4.1, "PBE0": 4.9, "ωB97M-V": 5.2, "Hartree–Fock": 6.3, "MP2": 5.1, "CCSD(T)": 5.4}, {"member": "Ti", "r²SCAN": 2.9, "LDA": 2.1, "PBE0": 2.9, "ωB97M-V": 3.1, "Hartree–Fock": 4.4, "MP2": 3.0, "CCSD(T)": 3.3}, {"member": "V", "r²SCAN": 1.3, "LDA": 0.5, "PBE0": 1.3, "ωB97M-V": 1.4, "Hartree–Fock": 2.7, "MP2": 1.2, "CCSD(T)": 1.5}, {"member": "Cr", "r²SCAN": -0.1, "LDA": -1.0, "PBE0": 0.0, "ωB97M-V": 0.1, "Hartree–Fock": 1.5, "MP2": -0.2, "CCSD(T)": 0.1}, {"member": "Mn", "r²SCAN": -1.8, "LDA": -2.7, "PBE0": -1.6, "ωB97M-V": -1.5, "Hartree–Fock": 0.2, "MP2": -1.8, "CCSD(T)": -1.3}, {"member": "Fe", "r²SCAN": -3.8, "LDA": -4.7, "PBE0": -3.7, "ωB97M-V": -3.5, "Hartree–Fock": -1.9, "MP2": -3.6, "CCSD(T)": -3.2}, {"member": "Co", "r²SCAN": -5.3, "LDA": -6.0, "PBE0": -5.1, "ωB97M-V": -5.0, "Hartree–Fock": -3.5, "MP2": -5.4, "CCSD(T)": -4.9}, {"member": "Ni", "r²SCAN": -6.2, "LDA": -6.8, "PBE0": -6.1, "ωB97M-V": -6.0, "Hartree–Fock": -4.9, "MP2": -6.4, "CCSD(T)": -6.0}, {"member": "Cu", "r²SCAN": -5.7, "LDA": -6.0, "PBE0": -5.6, "ωB97M-V": -5.4, "Hartree–Fock": -5.1, "MP2": -5.5, "CCSD(T)": -5.5}, {"member": "Zn", "r²SCAN": -4.0, "LDA": -4.4, "PBE0": -3.9, "ωB97M-V": -3.8, "Hartree–Fock": -3.5, "MP2": -3.8, "CCSD(T)": -3.7}, {"member": "Ga", "r²SCAN": -2.5, "LDA": -3.0, "PBE0": -2.5, "ωB97M-V": -2.3, "Hartree–Fock": -1.8, "MP2": -2.6, "CCSD(T)": -2.4}, {"member": "Ge", "r²SCAN": -1.2, "LDA": -1.7, "PBE0": -1.2, "ωB97M-V": -1.0, "Hartree–Fock": -0.4, "MP2": -1.2, "CCSD(T)": -1.1}, {"member": "As", "r²SCAN": 0.2, "LDA": -0.4, "PBE0": 0.2, "ωB97M-V": 0.4, "Hartree–Fock": 1.1, "MP2": 0.2, "CCSD(T)": 0.3}, {"member": "Se", "r²SCAN": 1.0, "LDA": 0.4, "PBE0": 1.0, "ωB97M-V": 1.1, "Hartree–Fock": 1.9, "MP2": 0.9, "CCSD(T)": 1.1}, {"member": "Br", "r²SCAN": 2.9, "LDA": 2.2, "PBE0": 2.8, "ωB97M-V": 3.0, "Hartree–Fock": 3.6, "MP2": 2.7, "CCSD(T)": 2.9}, {"member": "Kr", "r²SCAN": 5.5, "LDA": 4.8, "PBE0": 5.4, "ωB97M-V": 5.7, "Hartree–Fock": 6.4, "MP2": 5.5, "CCSD(T)": 5.7}, {"member": "Rb", "r²SCAN": 6.2, "LDA": 5.5, "PBE0": 6.1, "ωB97M-V": 6.5, "Hartree–Fock": 7.4, "MP2": 6.5, "CCSD(T)": 6.7}, {"member": "Sr", "r²SCAN": 6.2, "LDA": 5.5, "PBE0": 6.2, "ωB97M-V": 6.5, "Hartree–Fock": 7.6, "MP2": 6.6, "CCSD(T)": 6.8}, {"member": "Y", "r²SCAN": 5.4, "LDA": 4.6, "PBE0": 5.4, "ωB97M-V": 5.6, "Hartree–Fock": 6.6, "MP2": 5.5, "CCSD(T)": 5.8}, {"member": "Zr", "r²SCAN": 4.5, "LDA": 3.6, "PBE0": 4.4, "ωB97M-V": 4.7, "Hartree–Fock": 5.7, "MP2": 4.4, "CCSD(T)": 4.8}, {"member": "Nb", "r²SCAN": 3.6, "LDA": 2.7, "PBE0": 3.5, "ωB97M-V": 3.6, "Hartree–Fock": 4.9, "MP2": 3.3, "CCSD(T)": 3.7}, {"member": "Mo", "r²SCAN": 2.7, "LDA": 1.8, "PBE0": 2.7, "ωB97M-V": 2.8, "Hartree–Fock": 4.2, "MP2": 2.6, "CCSD(T)": 2.9}, {"member": "Ru", "r²SCAN": 0.0, "LDA": -0.7, "PBE0": 0.1, "ωB97M-V": 0.1, "Hartree–Fock": 1.4, "MP2": -0.1, "CCSD(T)": 0.2}, {"member": "Rh", "r²SCAN": -1.0, "LDA": -1.6, "PBE0": -0.9, "ωB97M-V": -0.8, "Hartree–Fock": 0.2, "MP2": -1.1, "CCSD(T)": -0.8}, {"member": "Pd", "r²SCAN": -1.5, "LDA": -1.9, "PBE0": -1.4, "ωB97M-V": -1.2, "Hartree–Fock": -0.6, "MP2": -1.5, "CCSD(T)": -1.3}, {"member": "Cd", "r²SCAN": 0.5, "LDA": 0.0, "PBE0": 0.5, "ωB97M-V": 0.6, "Hartree–Fock": 1.2, "MP2": 0.5, "CCSD(T)": 0.6}, {"member": "In", "r²SCAN": 1.5, "LDA": 0.9, "PBE0": 1.5, "ωB97M-V": 1.6, "Hartree–Fock": 2.2, "MP2": 1.7, "CCSD(T)": 1.8}, {"member": "Sn", "r²SCAN": 2.4, "LDA": 1.9, "PBE0": 2.4, "ωB97M-V": 2.6, "Hartree–Fock": 3.2, "MP2": 2.4, "CCSD(T)": 2.6}, {"member": "Sb", "r²SCAN": 3.7, "LDA": 3.0, "PBE0": 3.6, "ωB97M-V": 3.7, "Hartree–Fock": 4.5, "MP2": 3.6, "CCSD(T)": 3.8}, {"member": "Te", "r²SCAN": 4.5, "LDA": 3.8, "PBE0": 4.4, "ωB97M-V": 4.5, "Hartree–Fock": 5.3, "MP2": 4.3, "CCSD(T)": 4.5}, {"member": "I", "r²SCAN": 6.2, "LDA": 5.5, "PBE0": 6.1, "ωB97M-V": 6.3, "Hartree–Fock": 7.0, "MP2": 6.0, "CCSD(T)": 6.3}, {"member": "Xe", "r²SCAN": 8.5, "LDA": 7.7, "PBE0": 8.4, "ωB97M-V": 8.7, "Hartree–Fock": 9.5, "MP2": 8.6, "CCSD(T)": 8.8}, {"member": "Cs", "r²SCAN": 8.9, "LDA": 8.1, "PBE0": 8.8, "ωB97M-V": 9.1, "Hartree–Fock": 10.1, "MP2": 9.5, "CCSD(T)": 9.6}, {"member": "Ba", "r²SCAN": 8.5, "LDA": 7.7, "PBE0": 8.5, "ωB97M-V": 8.9, "Hartree–Fock": 10.1, "MP2": 9.4, "CCSD(T)": 9.5}, {"member": "La", "r²SCAN": 7.0, "LDA": 6.1, "PBE0": 7.1, "ωB97M-V": 7.3, "Hartree–Fock": 9.1, "MP2": 7.8, "CCSD(T)": 8.1}, {"member": "Lu", "r²SCAN": -2.0, "LDA": -2.6, "PBE0": -1.9, "ωB97M-V": -1.7, "Hartree–Fock": -0.7, "MP2": -1.9, "CCSD(T)": -1.5}, {"member": "Hf", "r²SCAN": -1.8, "LDA": -2.4, "PBE0": -1.6, "ωB97M-V": -1.4, "Hartree–Fock": -0.5, "MP2": -1.7, "CCSD(T)": -1.2}, {"member": "Ta", "r²SCAN": -1.8, "LDA": -2.5, "PBE0": -1.7, "ωB97M-V": -1.5, "Hartree–Fock": -0.5, "MP2": -2.1, "CCSD(T)": -1.6}, {"member": "W", "r²SCAN": -1.8, "LDA": -2.6, "PBE0": -1.8, "ωB97M-V": -1.7, "Hartree–Fock": -0.5, "MP2": -2.2, "CCSD(T)": -1.7}, {"member": "Re", "r²SCAN": -2.2, "LDA": -2.9, "PBE0": -2.1, "ωB97M-V": -1.9, "Hartree–Fock": -0.8, "MP2": -1.8, "CCSD(T)": -1.6}, {"member": "Os", "r²SCAN": -2.9, "LDA": -3.5, "PBE0": -2.9, "ωB97M-V": -2.7, "Hartree–Fock": -1.6, "MP2": -2.6, "CCSD(T)": -2.4}, {"member": "Ir", "r²SCAN": -3.3, "LDA": -4.0, "PBE0": -3.3, "ωB97M-V": -3.2, "Hartree–Fock": -2.3, "MP2": -3.2, "CCSD(T)": -3.0}, {"member": "Pt", "r²SCAN": -3.6, "LDA": -4.2, "PBE0": -3.6, "ωB97M-V": -3.5, "Hartree–Fock": -2.8, "MP2": -3.5, "CCSD(T)": -3.3}, {"member": "Au", "r²SCAN": -2.7, "LDA": -3.1, "PBE0": -2.6, "ωB97M-V": -2.5, "Hartree–Fock": -2.0, "MP2": -2.5, "CCSD(T)": -2.4}, {"member": "Hg", "r²SCAN": -1.2, "LDA": -1.7, "PBE0": -1.2, "ωB97M-V": -1.1, "Hartree–Fock": -0.6, "MP2": -1.0, "CCSD(T)": -0.9}, {"member": "Tl", "r²SCAN": -0.2, "LDA": -0.8, "PBE0": -0.2, "ωB97M-V": -0.1, "Hartree–Fock": 0.4, "MP2": 0.0, "CCSD(T)": 0.1}, {"member": "Pb", "r²SCAN": 0.8, "LDA": 0.2, "PBE0": 0.7, "ωB97M-V": 0.8, "Hartree–Fock": 1.4, "MP2": 1.0, "CCSD(T)": 1.1}, {"member": "Bi", "r²SCAN": 2.0, "LDA": 1.3, "PBE0": 1.9, "ωB97M-V": 2.0, "Hartree–Fock": 2.8, "MP2": 1.9, "CCSD(T)": 2.1}], "agreement": {"margin": 0.5, "all methods but Hartree–Fock": {"on_each_member's_sign": {"agree": 57, "disagree": 0, "too_close_to_tell": 11}, "on_each_pair's_order": {"agree": 2060, "disagree": 0, "too_close_to_tell": 218}}, "all methods": {"on_each_member's_sign": {"agree": 50, "disagree": 2, "too_close_to_tell": 16}, "on_each_pair's_order": {"agree": 2025, "disagree": 6, "too_close_to_tell": 247}}, "LDA against r²SCAN": {"on_each_member's_sign": {"agree": 57, "disagree": 0, "too_close_to_tell": 11}, "on_each_pair's_order": {"agree": 2096, "disagree": 0, "too_close_to_tell": 182}, "mean_difference": -0.669, "mean_absolute_difference_as_percent_of_the_mean_size": 19.0, "mean_absolute_difference_in_changes_between_members_as_percent_of_their_mean_size": 3.3}, "PBE0 against r²SCAN": {"on_each_member's_sign": {"agree": 61, "disagree": 0, "too_close_to_tell": 7}, "on_each_pair's_order": {"agree": 2096, "disagree": 0, "too_close_to_tell": 182}, "mean_difference": -0.00147, "mean_absolute_difference_as_percent_of_the_mean_size": 1.8, "mean_absolute_difference_in_changes_between_members_as_percent_of_their_mean_size": 2.1}, "ωB97M-V against r²SCAN": {"on_each_member's_sign": {"agree": 62, "disagree": 0, "too_close_to_tell": 6}, "on_each_pair's_order": {"agree": 2094, "disagree": 0, "too_close_to_tell": 184}, "mean_difference": 0.171, "mean_absolute_difference_as_percent_of_the_mean_size": 4.9, "mean_absolute_difference_in_changes_between_members_as_percent_of_their_mean_size": 3.0}, "MP2 against r²SCAN": {"on_each_member's_sign": {"agree": 61, "disagree": 0, "too_close_to_tell": 7}, "on_each_pair's_order": {"agree": 2091, "disagree": 0, "too_close_to_tell": 187}, "mean_difference": 0.0794, "mean_absolute_difference_as_percent_of_the_mean_size": 5.0, "mean_absolute_difference_in_changes_between_members_as_percent_of_their_mean_size": 5.6}, "CCSD(T) against r²SCAN": {"on_each_member's_sign": {"agree": 61, "disagree": 0, "too_close_to_tell": 7}, "on_each_pair's_order": {"agree": 2087, "disagree": 0, "too_close_to_tell": 191}, "mean_difference": 0.281, "mean_absolute_difference_as_percent_of_the_mean_size": 8.2, "mean_absolute_difference_in_changes_between_members_as_percent_of_their_mean_size": 5.6}, "Hartree–Fock against r²SCAN": {"on_each_member's_sign": {"agree": 55, "disagree": 0, "too_close_to_tell": 13}, "on_each_pair's_order": {"agree": 2051, "disagree": 3, "too_close_to_tell": 224}, "mean_difference": 1.05, "mean_absolute_difference_as_percent_of_the_mean_size": 29.9, "mean_absolute_difference_in_changes_between_members_as_percent_of_their_mean_size": 10.1}}}, {"quantity": "the closest approach at 1000 eV, in Å", "methods_and_checks": ["All-electron calculations in PySCF, spin-unrestricted, with scalar relativity (spin-free X2C), Gaussian nuclei, density fitting and no spin–orbit coupling. The basis is Dyall's uncontracted all-electron triple-zeta one, to which we added even-tempered diffuse functions, and d and f functions in its gaps. It has no counterpoise correction. Of the functionals, r²SCAN is the main one, and only ωB97M-V has a term for dispersion. At each distance r²SCAN searched the spins and the numbers of filled σ, π, δ and φ orbitals, in the like double-zeta basis, with real orbitals and the symmetry C2v. It moved one electron at a time, tried the neighbouring distances' configurations and orbitals, and tried opposite spins on the two atoms. The other methods ranked up to twelve of its configurations within 2 eV of its lowest, in that basis. Its own lowest few and each of theirs were then run in the triple-zeta basis, where each method gives its lowest. They all start from r²SCAN's orbitals, so they can miss a state that it puts higher or lacks, as where Hartree–Fock would part the two spins further, or slide into another of the same symmetry. No solution's stability was tested, so one may be a saddle point, and too high. For each free atom, up to eight within 2 eV were run in every method. A d-block atom was also run from every high-spin filling of its s and d orbitals, and of their hybrids. Under about 100 eV, Hartree–Fock then made a like search of its own for the pair, and gives the lower of its two results. MP2 and CCSD(T) weren't run on that search's states. The turning point of a head-on collision with that energy in the centre-of-mass frame, by interpolating each method's energies. MP2 and CCSD(T) freeze the inner shells of heavy pairs. Hartree–Fock has no correlation, so it's also tallied apart. Pairs of noble gases missed our check against 26 curves of 14 pairs, which were fitted to the scattering of fast beams between 1954 and 1974, and mostly come from one review (Leonas, Sov. Phys. Usp. 15, 266 (1973)). At the middles of those curves, from 0.4 to 78 eV, r²SCAN's closest approach is off by a mean 5.4% (the mark was 5%, the signed mean is +3.7% and the worst 13%), CCSD(T)'s by 5.4% and the ZBL formula's by 9.7%. In its changes between pairs, of a mean 0.61 Å, r²SCAN is off by 21% (the mark was a third), with the right sign in 219 of the 222 over 0.1 Å. Other pairs are unchecked."], "members": [{"member": "H", "r²SCAN": 0.212, "LDA": 0.211, "PBE0": 0.211, "ωB97M-V": 0.211, "Hartree–Fock": 0.212, "MP2": 0.211, "CCSD(T)": 0.211}, {"member": "He", "r²SCAN": 0.293, "LDA": 0.292, "PBE0": 0.293, "ωB97M-V": 0.293, "Hartree–Fock": 0.293, "MP2": 0.293, "CCSD(T)": 0.293}, {"member": "Li", "r²SCAN": 0.343, "LDA": 0.342, "PBE0": 0.343, "ωB97M-V": 0.343, "Hartree–Fock": 0.343, "MP2": 0.343, "CCSD(T)": 0.343}, {"member": "Be", "r²SCAN": 0.382, "LDA": 0.381, "PBE0": 0.382, "ωB97M-V": 0.382, "Hartree–Fock": 0.383, "MP2": 0.382, "CCSD(T)": 0.382}, {"member": "B", "r²SCAN": 0.414, "LDA": 0.413, "PBE0": 0.414, "ωB97M-V": 0.414, "Hartree–Fock": 0.415, "MP2": 0.414, "CCSD(T)": 0.414}, {"member": "C", "r²SCAN": 0.44, "LDA": 0.439, "PBE0": 0.44, "ωB97M-V": 0.44, "Hartree–Fock": 0.442, "MP2": 0.44, "CCSD(T)": 0.441}, {"member": "N", "r²SCAN": 0.46, "LDA": 0.459, "PBE0": 0.46, "ωB97M-V": 0.46, "Hartree–Fock": 0.462, "MP2": 0.46, "CCSD(T)": 0.461}, {"member": "O", "r²SCAN": 0.476, "LDA": 0.475, "PBE0": 0.476, "ωB97M-V": 0.476, "Hartree–Fock": 0.477, "MP2": 0.476, "CCSD(T)": 0.477}, {"member": "F", "r²SCAN": 0.492, "LDA": 0.49, "PBE0": 0.491, "ωB97M-V": 0.492, "Hartree–Fock": 0.493, "MP2": 0.492, "CCSD(T)": 0.492}, {"member": "Ne", "r²SCAN": 0.508, "LDA": 0.507, "PBE0": 0.508, "ωB97M-V": 0.509, "Hartree–Fock": 0.509, "MP2": 0.509, "CCSD(T)": 0.509}, {"member": "Na", "r²SCAN": 0.524, "LDA": 0.523, "PBE0": 0.524, "ωB97M-V": 0.524, "Hartree–Fock": 0.526, "MP2": 0.525, "CCSD(T)": 0.525}, {"member": "Mg", "r²SCAN": 0.539, "LDA": 0.537, "PBE0": 0.539, "ωB97M-V": 0.539, "Hartree–Fock": 0.541, "MP2": 0.539, "CCSD(T)": 0.54}, {"member": "Al", "r²SCAN": 0.553, "LDA": 0.551, "PBE0": 0.552, "ωB97M-V": 0.553, "Hartree–Fock": 0.555}, {"member": "Si", "r²SCAN": 0.565, "LDA": 0.563, "PBE0": 0.565, "ωB97M-V": 0.565, "Hartree–Fock": 0.567, "MP2": 0.566, "CCSD(T)": 0.566}, {"member": "P", "r²SCAN": 0.576, "LDA": 0.574, "PBE0": 0.576, "ωB97M-V": 0.576, "Hartree–Fock": 0.578, "MP2": 0.578, "CCSD(T)": 0.578}, {"member": "S", "r²SCAN": 0.586, "LDA": 0.584, "PBE0": 0.585, "ωB97M-V": 0.586, "Hartree–Fock": 0.588, "MP2": 0.587, "CCSD(T)": 0.587}, {"member": "Cl", "r²SCAN": 0.594, "LDA": 0.592, "PBE0": 0.594, "ωB97M-V": 0.594, "Hartree–Fock": 0.596, "MP2": 0.595, "CCSD(T)": 0.595}, {"member": "Ar", "r²SCAN": 0.601, "LDA": 0.599, "PBE0": 0.601, "ωB97M-V": 0.602, "Hartree–Fock": 0.604, "MP2": 0.603, "CCSD(T)": 0.603}, {"member": "K", "r²SCAN": 0.606, "LDA": 0.605, "PBE0": 0.606, "ωB97M-V": 0.607, "Hartree–Fock": 0.609, "MP2": 0.608, "CCSD(T)": 0.608}, {"member": "Ca", "r²SCAN": 0.61, "LDA": 0.608, "PBE0": 0.61, "ωB97M-V": 0.61, "Hartree–Fock": 0.612, "MP2": 0.611, "CCSD(T)": 0.611}, {"member": "Sc", "r²SCAN": 0.613, "LDA": 0.611, "PBE0": 0.613, "ωB97M-V": 0.613, "Hartree–Fock": 0.615, "MP2": 0.614, "CCSD(T)": 0.614}, {"member": "Ti", "r²SCAN": 0.615, "LDA": 0.613, "PBE0": 0.615, "ωB97M-V": 0.615, "Hartree–Fock": 0.617, "MP2": 0.616, "CCSD(T)": 0.616}, {"member": "V", "r²SCAN": 0.617, "LDA": 0.615, "PBE0": 0.616, "ωB97M-V": 0.617, "Hartree–Fock": 0.619, "MP2": 0.617, "CCSD(T)": 0.618}, {"member": "Cr", "r²SCAN": 0.619, "LDA": 0.617, "PBE0": 0.618, "ωB97M-V": 0.619, "Hartree–Fock": 0.621, "MP2": 0.619, "CCSD(T)": 0.619}, {"member": "Mn", "r²SCAN": 0.62, "LDA": 0.619, "PBE0": 0.62, "ωB97M-V": 0.621, "Hartree–Fock": 0.623, "MP2": 0.621, "CCSD(T)": 0.621}, {"member": "Fe", "r²SCAN": 0.623, "LDA": 0.621, "PBE0": 0.622, "ωB97M-V": 0.623, "Hartree–Fock": 0.624, "MP2": 0.624, "CCSD(T)": 0.624}, {"member": "Co", "r²SCAN": 0.627, "LDA": 0.625, "PBE0": 0.627, "ωB97M-V": 0.627, "Hartree–Fock": 0.628}, {"member": "Ni", "r²SCAN": 0.633, "LDA": 0.631, "PBE0": 0.633, "ωB97M-V": 0.633, "Hartree–Fock": 0.634}, {"member": "Cu", "r²SCAN": 0.64, "LDA": 0.639, "PBE0": 0.64, "ωB97M-V": 0.64, "Hartree–Fock": 0.641}, {"member": "Zn", "r²SCAN": 0.648, "LDA": 0.647, "PBE0": 0.648, "ωB97M-V": 0.649, "Hartree–Fock": 0.65, "MP2": 0.65, "CCSD(T)": 0.65}, {"member": "Ga", "r²SCAN": 0.656, "LDA": 0.655, "PBE0": 0.656, "ωB97M-V": 0.657, "Hartree–Fock": 0.658}, {"member": "Ge", "r²SCAN": 0.664, "LDA": 0.663, "PBE0": 0.664, "ωB97M-V": 0.665, "Hartree–Fock": 0.666}, {"member": "As", "r²SCAN": 0.673, "LDA": 0.671, "PBE0": 0.673, "ωB97M-V": 0.673, "Hartree–Fock": 0.675}, {"member": "Se", "r²SCAN": 0.681, "LDA": 0.679, "PBE0": 0.681, "ωB97M-V": 0.681, "Hartree–Fock": 0.683}, {"member": "Br", "r²SCAN": 0.689, "LDA": 0.687, "PBE0": 0.689, "ωB97M-V": 0.689, "Hartree–Fock": 0.691}, {"member": "Kr", "r²SCAN": 0.696, "LDA": 0.695, "PBE0": 0.696, "ωB97M-V": 0.697, "Hartree–Fock": 0.699}, {"member": "Rb", "r²SCAN": 0.701, "LDA": 0.7, "PBE0": 0.701, "ωB97M-V": 0.702, "Hartree–Fock": 0.704, "MP2": 0.702, "CCSD(T)": 0.703}, {"member": "Sr", "r²SCAN": 0.705, "LDA": 0.703, "PBE0": 0.704, "ωB97M-V": 0.705, "Hartree–Fock": 0.707, "MP2": 0.706, "CCSD(T)": 0.706}, {"member": "Y", "r²SCAN": 0.707, "LDA": 0.705, "PBE0": 0.706, "ωB97M-V": 0.707, "Hartree–Fock": 0.709, "MP2": 0.707, "CCSD(T)": 0.708}, {"member": "Zr", "r²SCAN": 0.708, "LDA": 0.707, "PBE0": 0.708, "ωB97M-V": 0.709, "Hartree–Fock": 0.711, "MP2": 0.709, "CCSD(T)": 0.709}, {"member": "Nb", "r²SCAN": 0.711, "LDA": 0.709, "PBE0": 0.71, "ωB97M-V": 0.711, "Hartree–Fock": 0.713, "MP2": 0.711, "CCSD(T)": 0.711}, {"member": "Mo", "r²SCAN": 0.713, "LDA": 0.711, "PBE0": 0.713, "ωB97M-V": 0.713, "Hartree–Fock": 0.716, "MP2": 0.713, "CCSD(T)": 0.714}, {"member": "Ru", "r²SCAN": 0.717, "LDA": 0.715, "PBE0": 0.717, "ωB97M-V": 0.718, "Hartree–Fock": 0.72, "MP2": 0.718, "CCSD(T)": 0.718}, {"member": "Rh", "r²SCAN": 0.72, "LDA": 0.718, "PBE0": 0.72, "ωB97M-V": 0.721, "Hartree–Fock": 0.723, "MP2": 0.72, "CCSD(T)": 0.721}, {"member": "Pd", "r²SCAN": 0.724, "LDA": 0.722, "PBE0": 0.724, "ωB97M-V": 0.725, "Hartree–Fock": 0.727, "MP2": 0.724, "CCSD(T)": 0.725}, {"member": "Cd", "r²SCAN": 0.734, "LDA": 0.732, "PBE0": 0.734, "ωB97M-V": 0.734, "Hartree–Fock": 0.737}, {"member": "In", "r²SCAN": 0.738, "LDA": 0.736, "PBE0": 0.738, "ωB97M-V": 0.739, "Hartree–Fock": 0.742, "MP2": 0.74, "CCSD(T)": 0.74}, {"member": "Sn", "r²SCAN": 0.743, "LDA": 0.74, "PBE0": 0.742, "ωB97M-V": 0.743, "Hartree–Fock": 0.747}, {"member": "Sb", "r²SCAN": 0.746, "LDA": 0.744, "PBE0": 0.746, "ωB97M-V": 0.747, "Hartree–Fock": 0.751}, {"member": "Te", "r²SCAN": 0.75, "LDA": 0.747, "PBE0": 0.75, "ωB97M-V": 0.75, "Hartree–Fock": 0.754}, {"member": "I", "r²SCAN": 0.753, "LDA": 0.75, "PBE0": 0.753, "ωB97M-V": 0.754, "Hartree–Fock": 0.758}, {"member": "Xe", "r²SCAN": 0.756, "LDA": 0.753, "PBE0": 0.756, "ωB97M-V": 0.757, "Hartree–Fock": 0.761}, {"member": "Cs", "r²SCAN": 0.756, "LDA": 0.753, "PBE0": 0.756, "ωB97M-V": 0.757, "Hartree–Fock": 0.761}, {"member": "Ba", "r²SCAN": 0.755, "LDA": 0.752, "PBE0": 0.755, "ωB97M-V": 0.756, "Hartree–Fock": 0.76}, {"member": "La", "r²SCAN": 0.752, "LDA": 0.749, "PBE0": 0.752, "ωB97M-V": 0.753, "Hartree–Fock": 0.757, "MP2": 0.753, "CCSD(T)": 0.755}, {"member": "Lu", "r²SCAN": 0.742, "LDA": 0.741, "PBE0": 0.743, "ωB97M-V": 0.743, "Hartree–Fock": 0.744}, {"member": "Hf", "r²SCAN": 0.747, "LDA": 0.745, "PBE0": 0.747, "ωB97M-V": 0.747, "Hartree–Fock": 0.749}, {"member": "Ta", "r²SCAN": 0.751, "LDA": 0.75, "PBE0": 0.751, "ωB97M-V": 0.751, "Hartree–Fock": 0.753, "MP2": 0.751, "CCSD(T)": 0.752}, {"member": "W", "r²SCAN": 0.756, "LDA": 0.754, "PBE0": 0.756, "ωB97M-V": 0.756, "Hartree–Fock": 0.758, "MP2": 0.755, "CCSD(T)": 0.756}, {"member": "Re", "r²SCAN": 0.76, "LDA": 0.758, "PBE0": 0.76, "ωB97M-V": 0.76, "Hartree–Fock": 0.763, "MP2": 0.761, "CCSD(T)": 0.762}, {"member": "Os", "r²SCAN": 0.763, "LDA": 0.762, "PBE0": 0.763, "ωB97M-V": 0.764, "Hartree–Fock": 0.766, "MP2": 0.765, "CCSD(T)": 0.765}, {"member": "Ir", "r²SCAN": 0.768, "LDA": 0.766, "PBE0": 0.768, "ωB97M-V": 0.768, "Hartree–Fock": 0.77, "MP2": 0.769, "CCSD(T)": 0.769}, {"member": "Pt", "r²SCAN": 0.772, "LDA": 0.771, "PBE0": 0.772, "ωB97M-V": 0.773, "Hartree–Fock": 0.775, "MP2": 0.774, "CCSD(T)": 0.774}, {"member": "Au", "r²SCAN": 0.778, "LDA": 0.776, "PBE0": 0.778, "ωB97M-V": 0.778, "Hartree–Fock": 0.781, "MP2": 0.779, "CCSD(T)": 0.78}, {"member": "Hg", "r²SCAN": 0.784, "LDA": 0.782, "PBE0": 0.784, "ωB97M-V": 0.784, "Hartree–Fock": 0.787, "MP2": 0.785, "CCSD(T)": 0.786}, {"member": "Tl", "r²SCAN": 0.789, "LDA": 0.787, "PBE0": 0.789, "ωB97M-V": 0.789, "Hartree–Fock": 0.792, "MP2": 0.79, "CCSD(T)": 0.791}, {"member": "Pb", "r²SCAN": 0.793, "LDA": 0.791, "PBE0": 0.793, "ωB97M-V": 0.794, "Hartree–Fock": 0.797, "MP2": 0.795, "CCSD(T)": 0.795}, {"member": "Bi", "r²SCAN": 0.798, "LDA": 0.795, "PBE0": 0.798, "ωB97M-V": 0.798, "Hartree–Fock": 0.801}], "agreement": {"margin": 0.005, "all methods but Hartree–Fock": {"on_each_member's_sign": {"agree": 68, "disagree": 0}, "on_each_pair's_order": {"agree": 2196, "disagree": 0, "too_close_to_tell": 82}}, "all methods": {"on_each_member's_sign": {"agree": 68, "disagree": 0}, "on_each_pair's_order": {"agree": 2190, "disagree": 0, "too_close_to_tell": 88}}, "LDA against r²SCAN": {"on_each_member's_sign": {"agree": 68, "disagree": 0}, "on_each_pair's_order": {"agree": 2198, "disagree": 0, "too_close_to_tell": 80}, "mean_difference": -0.00178, "mean_absolute_difference_as_percent_of_the_mean_size": 0.3, "mean_absolute_difference_in_changes_between_members_as_percent_of_their_mean_size": 0.5}, "PBE0 against r²SCAN": {"on_each_member's_sign": {"agree": 68, "disagree": 0}, "on_each_pair's_order": {"agree": 2200, "disagree": 0, "too_close_to_tell": 78}, "mean_difference": -0.000147, "mean_absolute_difference_as_percent_of_the_mean_size": 0.0, "mean_absolute_difference_in_changes_between_members_as_percent_of_their_mean_size": 0.2}, "ωB97M-V against r²SCAN": {"on_each_member's_sign": {"agree": 68, "disagree": 0}, "on_each_pair's_order": {"agree": 2200, "disagree": 0, "too_close_to_tell": 78}, "mean_difference": 0.000338, "mean_absolute_difference_as_percent_of_the_mean_size": 0.1, "mean_absolute_difference_in_changes_between_members_as_percent_of_their_mean_size": 0.4}, "MP2 against r²SCAN": {"on_each_member's_sign": {"agree": 47, "disagree": 0}, "on_each_pair's_order": {"agree": 1043, "disagree": 0, "too_close_to_tell": 38}, "mean_difference": 0.000723, "mean_absolute_difference_as_percent_of_the_mean_size": 0.1, "mean_absolute_difference_in_changes_between_members_as_percent_of_their_mean_size": 0.6}, "CCSD(T) against r²SCAN": {"on_each_member's_sign": {"agree": 47, "disagree": 0}, "on_each_pair's_order": {"agree": 1044, "disagree": 0, "too_close_to_tell": 37}, "mean_difference": 0.00111, "mean_absolute_difference_as_percent_of_the_mean_size": 0.2, "mean_absolute_difference_in_changes_between_members_as_percent_of_their_mean_size": 0.5}, "Hartree–Fock against r²SCAN": {"on_each_member's_sign": {"agree": 68, "disagree": 0}, "on_each_pair's_order": {"agree": 2195, "disagree": 0, "too_close_to_tell": 83}, "mean_difference": 0.00243, "mean_absolute_difference_as_percent_of_the_mean_size": 0.4, "mean_absolute_difference_in_changes_between_members_as_percent_of_their_mean_size": 0.9}}}]}